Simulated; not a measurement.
{"property": "core-level binding energies and their shifts (XPS)", "surface": "amorphous Al₂O₃ with 7.2 OH per nm²", "species": "SiMe3(NC4H8) (trimethyl(pyrrolidino)silane), adsorbed whole. Its N is bonded to 1 Al of the surface. Within the slab 1 Al–O bond opened.", "structure_from": "r²SCAN+rVV10 in our DFT code relaxed it, after a search with a learned potential. It's the lowest structure found in which the adsorbate stays whole, and its reactions, which may lead lower, weren't searched for. In that functional it lies at -1.20 eV from the clean slab and the free adsorbate.", "series": ["Core levels after adsorption of trimethylsilyl compounds, Me3SiX, on amorphous Al₂O₃ with 7.2 OH per nm², changing the group X", "Core levels after adsorption of SiMe3(NC4H8) on hydroxylated amorphous oxides, changing the oxide"], "slab": "The slab was cut from a glass that the learned potential PET-MAD-S 1.6 quenched from the melt, and that r²SCAN+rVV10 relaxed to zero stress. Its lower part is held, and carries three split water molecules. That potential placed the water, and annealed the slab, and r²SCAN+rVV10 then chose among several forms. Here its cell has 36 Al, 61 O, 31 H, Si, 7 C and N in all, on 1.11 nm², which makes 0.90 of the added species per nm². This is one patch of 1.1 nm² of one glass, whose sites differ from each other and from other patches'. The clean face is metastable, as a rearranged form of a slab of 111 atoms lies about 1.0 eV lower in r²SCAN+rVV10.", "definition": "A binding energy is the energy that takes one electron out of that atom's core shell, with the other electrons relaxed and the nuclei held, as in the main line of an X-ray photoelectron spectrum (XPS). It counts from the clean face's vacuum level, with the substrate's own lines held where they are on the clean face, as spectra are aligned in practice. A measured spectrum counts from the sample's Fermi level, and so lies several eV lower, so it's the distances between the lines here, the substrate's included, that compare with one. A shift is this line less the other, so that a positive one is a higher binding energy. Its initial-state part is the change in the depth of the shell's Kohn–Sham level without a hole, and its final-state part is the rest, which is negative where the hole is better screened. Satellites, multiplets and vibrations are left out.", "method": "Plane-wave PAW DFT in VASP 6.6.1, in r²SCAN, HSE06 and PBEsol, all on that one structure, with a cutoff of 450 eV, real-space projectors, Gaussian smearing of 0.05 eV, the Γ point, and the Coulomb kernel cut off across the vacuum. The PAW files are Al_GW, O, H, Si_GW, C and N_GW. Each energy is the difference of two self-consistent total energies, with and without the hole (ΔSCF). The hole is spherical and has no spin, and the rest of the core is frozen. The runs have no spin. The electron leaves the slab. Our own classical correction turns the thin slab, with a hole in every cell, into a thick solid with one hole. It treats the hole as a charge in a layered dielectric (after Komsa and Pasquarello, Phys. Rev. Lett. 110, 095505, 2013), whose permittivity is the slab's own answer to a field in r²SCAN. With a hole the bands' fillings are held, with few or no empty bands, so VASP's warnings of too few bands and of their order are expected. The energy is minimised until a step gains under 3 meV, or for at most 16 steps (twice, if those still gain over 30), in PBEsol from the ground state's orbitals, and then in each other functional from the last one's. That aims at the state which grows out of the ground state, though where the hole pulls an empty level down, electrons can drift into it. Charges are Bader's, from critic2, and count the hole's own. They're only a rough guide to a shift, since a hole makes its atom's basin swell, and the border between two atoms of one element moves easily. So a species' gain of Bader electrons overstates what the hole draws from the slab, most of all where its atom is bonded to the surface. A bond here is a distance within about 0.4 Å of the sum of two covalent radii.", "scale": "The calculation gives only differences, so each functional is made to match one measured line of each element, which no shift depends on: Si 2p3/2 at 107.1 eV in SiH4 gas (our estimate from the 107.3 eV that Ozaki et al., 2016 give for Si 2p, which we take for the doublet's centre); N 1s at 405.52 eV in NH3 gas (as given by Jana and Herbert, 2023); C 1s at 290.84 eV in CH4 gas (as given by Wang and Chong, 2025); Al 2p3/2 at 72.7 eV from the Fermi level in aluminium (as given by Preobrajenski et al., 2021), with HSE06 made to match r²SCAN on AlCl3 gas instead; O 1s at 539.9 eV in H2O gas (as given by Ozaki et al., 2016). ", "known_errors": "Our lab check was on OH, water and small molecules on oxides, half of them on TiO₂. r²SCAN missed 14 measured shifts between two lines of one element in one sample by 0.30 eV on average, or 11% of their mean size (HSE06 by 0.31 eV and PBEsol by 0.29 eV), and by 1.1 at most, and had the right sign in 14 of the 14 of 0.2 eV or more. It missed 4 distances between lines of unlike elements by 0.34 eV on average, or 0.16% (HSE06 by 0.26 eV and PBEsol by 0.53 eV), and by 0.5 at most. That met our own marks. It had no case like this one, with such a species on this sort of substrate, so these values' errors may be larger. The scale of Al is set in a metallic crystal, and carries over to other materials less well. On such scales r²SCAN's binding energies of gases were off from measurements by -0.1 to +0.1 eV for Sn, -1.2 to -0.3 eV for Ti, -1.1 to -0.3 eV for Cr, +0.3 to +0.4 eV for Fe and +0.2 to +0.9 eV for Co (at most 0.3%), and no other element was tested. A distance between such a line and another element's has that error too, and shifts between like compounds should be surer. On the molecules by which we chose the PAW files, r²SCAN's shifts differed on average from those of all-electron PySCF, whose whole core relaxes, by 0.18 eV for Si (7%; 6 molecules; 0.11 eV in the final-state part alone), 0.04 eV for N (1%; 8 molecules; 0.02 eV in the final-state part alone), 0.05 eV for C (1%; 10 molecules; 0.03 eV in the final-state part alone), 0.15 eV for Al (6%; 6 molecules; 0.09 eV in the final-state part alone) and 0.03 eV for O (2%; 8 molecules; 0.05 eV in the final-state part alone). In tests on a few insulators and semiconductors, a line moved by 0.03 eV on average and 0.16 at most with the holes twice as far apart, at the same coverage (21 holes, in PBEsol); by 0.03 eV on average and 0.10 at most with a thicker slab (9 holes, in PBEsol); by 0.01 eV on average and 0.08 at most with a finer k-mesh (15 holes, in PBEsol); by 0.03 eV on average and 0.13 at most with a cutoff of 600 eV and exact projectors (9 holes, in r²SCAN). Between our thin slabs of one compound, the distance of the substrate's own lines from each other varies by up to about 0.4 eV (0.7 in SrTiO₃). No shift of a surface species from a free molecule was checked against measurements, and such a one also has the error of the face's vacuum level. The lines are for this coverage, and include the field of the species in the other cells. In three PBEsol tests outside metals, a quarter of the coverage moved a line by 0.14 to 0.37 eV, or 14 to 27% of the species' change to the vacuum level. A line also depends on its structure: bonds 0.02 Å shorter moved one molecule's Hf 4f by 0.22 eV.", "substrate": {"about": "Its own lines are of a hole on one atom near the clean slab's middle, which is only 5 Å under its outermost atoms, moved by their initial-state shifts to the mean of that element's atoms there.", "binding_energy_eV": {"Al 2p3/2": {"r²SCAN": 79.2, "HSE06": 79.16, "PBEsol": 78.93}, "O 1s": {"r²SCAN": 536.03, "HSE06": 535.99, "PBEsol": 536.04}}, "standard_deviation_of_those_atoms'_levels_in_r²SCAN_eV": {"Al": 0.38, "O": 0.44}, "electronic_permittivity_in_the_slab's_middle_in_r²SCAN": 2.8, "change_of_the_vacuum_level_from_the_clean_face's_in_r²SCAN_eV": -0.97}, "lines": [{"line": "Si 2p3/2", "atom": "Si1", "which_is": "Si in SiMe3(NC4H8), bonded to N and 3 C", "atoms_like_it_with_itself": 1, "bond_lengths_ang": {"N": [1.82], "C": [1.85, 1.86, 1.88]}, "height_over_the_clean_face's_outermost_heavy_atom_ang": 1.0, "binding_energy_eV": {"r²SCAN": 106.43, "HSE06": 106.49, "PBEsol": 106.36}, "shifts": [{"from": "free SiMe3(NC4H8)'s Si bonded to N and 3 C", "eV": {"r²SCAN": 0.73, "HSE06": 0.76, "PBEsol": 0.65}, "initial-state_part_in_r²SCAN_eV": 1.56, "final-state_part_in_r²SCAN_eV": -0.83}], "in_r²SCAN": {"bader_charge_without_and_with_the_hole_e": [2.85, 2.05], "species'_gain_of_bader_electrons_with_the_hole": 0.1, "correction_for_the_hole's_images_already_included_eV": 3.16}}, {"line": "N 1s", "atom": "N2", "which_is": "N in SiMe3(NC4H8), bonded to 2 C and Si, and to Al of the surface", "atoms_like_it_with_itself": 1, "bond_lengths_ang": {"C": [1.53, 1.53], "Si": [1.82], "surface Al": [2.11]}, "height_over_the_clean_face's_outermost_heavy_atom_ang": 0.3, "binding_energy_eV": {"r²SCAN": 404.71, "HSE06": 404.83, "PBEsol": 404.79}, "shifts": [{"from": "free SiMe3(NC4H8)'s N bonded to 2 C and Si", "eV": {"r²SCAN": 1.37, "HSE06": 1.47, "PBEsol": 1.29}, "initial-state_part_in_r²SCAN_eV": 2.45, "final-state_part_in_r²SCAN_eV": -1.08}], "in_r²SCAN": {"bader_charge_without_and_with_the_hole_e": [-1.51, -1.31], "species'_gain_of_bader_electrons_with_the_hole": 0.11, "correction_for_the_hole's_images_already_included_eV": 3.1}}, {"line": "C 1s", "atom": "C3", "which_is": "C in SiMe3(NC4H8), bonded to 3 H and Si", "atoms_like_it_with_itself": 1, "bond_lengths_ang": {"H": [1.09, 1.09, 1.1], "Si": [1.85]}, "height_over_the_clean_face's_outermost_heavy_atom_ang": 0.3, "binding_energy_eV": {"r²SCAN": 289.4, "HSE06": 289.46, "PBEsol": 289.39}, "shifts": [{"from": "free SiMe3(NC4H8)'s C bonded to 3 H and Si", "eV": {"r²SCAN": -0.21, "HSE06": -0.17, "PBEsol": -0.28}, "initial-state_part_in_r²SCAN_eV": 0.75, "final-state_part_in_r²SCAN_eV": -0.96}], "in_r²SCAN": {"bader_charge_without_and_with_the_hole_e": [-0.74, -1.46], "species'_gain_of_bader_electrons_with_the_hole": 0.09, "correction_for_the_hole's_images_already_included_eV": 3.07}}, {"line": "C 1s", "atom": "C4", "which_is": "C in SiMe3(NC4H8), bonded to 3 H and Si", "atoms_like_it_with_itself": 2, "bond_lengths_ang": {"H": [1.09, 1.09, 1.09], "Si": [1.88]}, "height_over_the_clean_face's_outermost_heavy_atom_ang": 2.9, "binding_energy_eV": {"r²SCAN": 290.1, "HSE06": 290.15, "PBEsol": 290.09}, "shifts": [{"from": "free SiMe3(NC4H8)'s C bonded to 3 H and Si", "eV": {"r²SCAN": 0.55, "HSE06": 0.58, "PBEsol": 0.48}, "initial-state_part_in_r²SCAN_eV": 1.29, "final-state_part_in_r²SCAN_eV": -0.74}], "in_r²SCAN": {"bader_charge_without_and_with_the_hole_e": [-0.74, -1.39], "species'_gain_of_bader_electrons_with_the_hole": 0.08, "correction_for_the_hole's_images_already_included_eV": 3.35}}, {"line": "C 1s", "atom": "C5", "which_is": "C in SiMe3(NC4H8), bonded to 2 H, C and N", "atoms_like_it_with_itself": 2, "bond_lengths_ang": {"H": [1.09, 1.09], "C": [1.52], "N": [1.53]}, "height_over_the_clean_face's_outermost_heavy_atom_ang": 0.7, "binding_energy_eV": {"r²SCAN": 291.11, "HSE06": 291.19, "PBEsol": 291.06}, "shifts": [{"from": "free SiMe3(NC4H8)'s C bonded to 2 H, N and C", "eV": {"r²SCAN": 0.09, "HSE06": 0.14, "PBEsol": 0.01}, "initial-state_part_in_r²SCAN_eV": 1.07, "final-state_part_in_r²SCAN_eV": -0.98}], "in_r²SCAN": {"bader_charge_without_and_with_the_hole_e": [0.22, -0.82], "species'_gain_of_bader_electrons_with_the_hole": 0.09, "correction_for_the_hole's_images_already_included_eV": 3.11}}, {"line": "C 1s", "atom": "C6", "which_is": "C in SiMe3(NC4H8), bonded to 2 H and 2 C", "atoms_like_it_with_itself": 2, "bond_lengths_ang": {"H": [1.09, 1.09], "C": [1.53, 1.53]}, "height_over_the_clean_face's_outermost_heavy_atom_ang": 1.7, "binding_energy_eV": {"r²SCAN": 290.61, "HSE06": 290.66, "PBEsol": 290.59}, "shifts": [{"from": "free SiMe3(NC4H8)'s C bonded to 2 H and 2 C", "eV": {"r²SCAN": 0.2, "HSE06": 0.24, "PBEsol": 0.12}, "initial-state_part_in_r²SCAN_eV": 0.97, "final-state_part_in_r²SCAN_eV": -0.77}], "in_r²SCAN": {"bader_charge_without_and_with_the_hole_e": [0.01, -1.07], "species'_gain_of_bader_electrons_with_the_hole": 0.08, "correction_for_the_hole's_images_already_included_eV": 3.2}}, {"line": "Al 2p3/2", "atom": "Al7", "which_is": "surface Al bonded to 4 O, and to N of the species", "atoms_like_it_with_itself": 1, "bond_lengths_ang": {"O": [1.84, 1.87, 1.88, 1.97], "species N": [2.11]}, "height_over_the_clean_face's_outermost_heavy_atom_ang": -1.7, "binding_energy_eV": {"r²SCAN": 79.97, "HSE06": 79.96, "PBEsol": 79.66}, "shifts": [{"from": "the substrate's own line", "eV": {"r²SCAN": 0.77, "HSE06": 0.81, "PBEsol": 0.73}, "initial-state_part_in_r²SCAN_eV": 0.82, "final-state_part_in_r²SCAN_eV": -0.05}], "in_r²SCAN": {"bader_charge_without_and_with_the_hole_e": [2.51, 2.88], "correction_for_the_hole's_images_already_included_eV": 2.88}}], "agreement_of_the_functionals": {"shifts_whose_sign_they_agree_on": 6, "shifts_whose_sign_they_disagree_on": 0, "other_shifts_within_0.1_eV_of_zero_in_one_or_more": 1, "their_mean_span": "0.12 eV, or 21% of the shifts' mean size"}, "clean_face's_top_atoms'_binding_energies_in_r²SCAN_eV": ["Al bonded to 5 O, 1.4 Å deep: 79.40", "Al bonded to 5 O, 3.2 Å deep: 79.84", "Al bonded to 6 O, 2.8 Å deep: 79.67", "Al bonded to 4 O, 3.0 Å deep: 79.31"], "structure": {"about": "In Å, with z along the outward normal. The atoms with lines are numbered, and the rest of the species and the slab's nearest atoms follow.", "cell_ang": [[10.363, 0.0, 0.0], [-0.074, 10.699, 0.0], [0.0, 0.0, 25.0]], "atoms": ["Si1 0.00 0.00 0.00", "N2 1.41 0.92 -0.70", "C3 -1.63 0.51 -0.71", "C4 -0.08 0.32 1.85", "C5 1.17 2.38 -0.32", "C6 3.26 1.75 0.68", "Al7 1.97 0.81 -2.73", "H -1.67 1.55 -1.04", "H -1.90 -0.12 -1.56", "H -2.39 0.37 0.06", "C 0.21 -1.83 -0.26", "H 1.17 -2.19 0.11", "H -0.58 -2.35 0.28", "H 0.08 -2.04 -1.33", "H -0.84 -0.34 2.25", "H 0.85 0.13 2.39", "H -0.40 1.34 2.07", "C 2.06 2.67 0.88", "C 2.68 0.49 0.05", "H 1.55 2.44 1.81", "H 2.34 3.73 0.90", "H 3.98 2.20 0.00", "H 3.78 1.52 1.62", "H 3.37 0.00 -0.63", "H 2.42 -0.24 0.82", "H 0.11 2.54 -0.11", "H 1.42 3.02 -1.16", "H 1.45 -3.17 -1.42", "O 3.06 -0.67 -2.88", "O 3.38 1.98 -2.39", "O 0.44 -0.11 -3.35", "O 0.92 2.33 -3.43", "H 3.21 2.85 -1.98", "H -3.02 3.27 -1.06", "O 3.07 1.18 -4.84", "O -2.90 -1.05 -3.54", "O 3.19 4.61 -1.60", "H 3.58 5.01 -0.82", "O -2.07 1.78 -3.50", "O -2.53 3.83 -1.65", "O 2.17 -3.38 -2.01", "O 4.59 -2.34 -1.04", "O -0.43 -2.88 -3.82", "H 5.37 -1.80 -0.99", "Al -0.41 1.33 -4.00", "Al -3.30 0.55 -4.04", "Al 3.97 -0.43 -4.52", "Al 3.65 -2.33 -2.49", "Al 4.39 2.19 -3.92", "O 1.10 5.14 -3.55", "Al 0.52 -1.44 -4.54"]}, "run_times": ["the ground state of a slab in VASP, in PBEsol and then r²SCAN and then HSE06, with its answer to a field (137 atoms): 836 s on 16 vCPUs (AMD EPYC).", "a core hole of a slab in VASP, in PBEsol and then r²SCAN and then HSE06, 7 runs (137 atoms): 340 to 703 s each on 16 vCPUs (AMD EPYC, Intel Xeon)."]}